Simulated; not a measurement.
{"formula": "BaGa2Se4", "space_group": "Cccm", "property": "point defect", "of": {"defect": "Si on Ga's site"}, "method": {"name": "HSE06 supercell at one k-point, with the atoms held where r²SCAN+rVV10 left them after a search in PBEsol, and corrected for its size", "program": "VASP 6.6.1, with our DFT code for the band gap and the permittivities, and pydefect 0.10.1 for the correction"}, "notes": ["Charges from +1 to −1 were calculated, in a supercell of 56 atoms whose images lie 12.5 Å apart. There, at one mean-value k-point, away from Γ, VASP relaxed eleven defect structures with PBEsol, and then, with r²SCAN+rVV10, the best at each charge that the defect held. A relaxation stops, often at its first step in the second functional, once it is predicted to gain under 4 meV more in the first or 8 meV in the second, and that gain is counted. One that runs out of steps may have up to 50 meV left. The size correction (after Kumagai and Oba) uses a static permittivity of 8.0 to 10.9 by axis.", "Only the nearest neighbours are listed, so longer bonds may be left out.", "The remaining notes are on the crystal's structure and ground state.", "The gap in r²SCAN+rVV10 is typically 20 to 30% too narrow, by our tests."], "caution": "Some of these results are doubtful; see the notes after them.", "structure": {"cell": {"a": 6.269, "b": 11.285, "c": 11.334}, "sites": [["Ba", "4a", 0, 0, 0.25], ["Ga", "8l", 0.0007, 0.2573, 0], ["Se", "8k", 0.25, 0.25, 0.163], ["Se", "8l", 0.2405, 0.9131, 0]], "relaxed_in": "r²SCAN+rVV10", "starting_structure": "a calculated one from the Materials Project"}, "values": {"host_band_gap_eV": 2.81, "stable_charges": null, "transition_levels": [{"charges": "+1/-1", "above_valence_band_eV": null, "below_conduction_band_eV": null}]}, "ground_state": {"method": "r²SCAN+rVV10", "program": "our DFT code", "energy_above_hull_meV_per_atom": 0, "magnetic_order": "none"}, "notes_on_the_results": {"notes": ["VASP then ran HSE06 on two of the defect's structures and on the perfect cell, with the atoms held. Those are the states that were stable in r²SCAN or might become so, and the hybrid hasn't tested any other charge. The valence-band top is the perfect cell's highest level, moved by r²SCAN's step from its k-point to the true top, and the gap of 2.8 eV is HSE06's by our DFT code.", "As the Fermi level rises through the gap, the defect's charge seems to go from +1 to −1. (+1/−1) isn't settled: at a charge of 0, the search for a trapped electron found only one that has at most a quarter of its orbital on any one atom, and whose depth this method can't give. Such a carrier can still be a small polaron that one atom shares with its neighbours. By r²SCAN or r²SCAN+rVV10, with the self-interaction taken out, most that we examined had over two thirds of their orbital on seven atoms. Whatever that state's energy, the charges +1 and −1 cross 2.74 eV above the valence-band top and 0.07 eV below the conduction-band bottom, so the donor level is at least that deep. The charge of −1 may not be stable at all, since the state at a charge of 0 may lie lower.", "Counting from the valence-band top, the study from r²SCAN+rVV10's energies, in the same gap, has (+1/−1) unsettled at 2.62 eV.", "At a charge of +1, it has 4 Se at 2.28 to 2.31 Å, where Ga had 4 Se at 2.40 to 2.45 Å. At a charge of −1, it has 4 Se at 2.50 to 2.71 Å, where Ga had 4 Se at 2.40 to 2.45 Å, and lies 0.4 Å off the site.", "HSE06 often makes so wide a gap too narrow, by a few tenths of an eV or, in the widest, by over 2 eV, so levels may lie further from one edge or both than is given, and one just inside the true gap may be missed."], "on_the_method": {"known_error": "Twenty donors' levels were 0.13 eV from measured ones on average, but the eight deeper than 0.1 eV were 0.3 off and the worst 1.2."}}, "run_times": {"this_property": ["Our DFT code, r²SCAN single point, 2 runs (14 atoms): 8 s (24 k-points) and 24 s (108 k-points) on 4 vCPUs.", "Our DFT code, r²SCAN single point with band energies, 3 runs (14 atoms, 24 k-points): from 9 s (bands at 6 k-points) to 20 s (bands at 50 k-points) on 4 vCPUs, summing to 45 s.", "Our DFT code, HSE06 single point with band energies (14 atoms, 24 k-points, bands at 2 k-points): 2.6 min on 16 vCPUs (Intel Xeon).", "Our DFT code, r²SCAN single point with band energies (14 atoms, 75 k-points, bands at 4 k-points): 24 s on 4 vCPUs (Intel Xeon).", "Our DFT code, r²SCAN DFPT Γ-point phonons, permittivity and Born charges with their ground state (14 atoms, 48 k-points, further k-points of its own for the field's response): 2.1 min on 16 vCPUs (Intel Xeon).", "pydefect, finite-size charge corrections, 19 runs: 2 to 4 s each on 4 vCPUs, summing to 46 s.", "Its runs, timed or not, include those on the perfect crystal, and the semilocal search for the defect's structures."]}}